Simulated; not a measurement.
{"property": "capture of carriers at a defect's level", "host": "α-quartz SiO₂", "formula": "SiO2", "space_group": "P3_221", "defect": "F on a site of O next to Hf on a site of Si", "symbol": "F_O–Hf_Si", "level": "(0/-1)", "method": "Every value is calculated by DFT, and not measured, in our plane-wave PAW DFT code. Each is under its method's name: the screened hybrid HSE06; DD-r²SCAN, which is r²SCAN with a share of 1/ε∞ = 0.417 of unscreened exact exchange; the middle-range hybrid HISS; or plain r²SCAN, whose gap is too narrow. The cell has 144 sites, on r²SCAN's lattice, with one mean-value k-point and smooth cutoffs centred on 510 eV (HSE06 and HISS) and 570 eV (DD-r²SCAN and r²SCAN). Each charge's start came from a search of many sites, shapes and spins in r²SCAN and HSE06, on an earlier build. HSE06 relaxed those starts. To find two states that a downhill path joins, one charge's structure is then given the other charge and relaxed. Each method relaxed both states at those spins, and followed each along the line through the minima, with closed shells kept unpolarised. Lower electronic states were searched for at both minima's structures, and not at the other points. The points take a looser SCF tolerance than the default, which moved a test's energy by under 0.2 meV. Where the carrier leaves its orbital on the defect, the difference of the two curves is extended as a straight line. Levels have Kumagai and Oba's correction (Phys. Rev. B 89, 195205), and count from that method's own band edges. The ions beyond the cell are added, as a second vibration that a point charge displaces, to the relaxation energies, Huang–Rhys factors, light, barriers and cross-sections. Cross-sections follow Alkauskas, Yan and Van de Walle (Phys. Rev. B 90, 075202), on each method's anharmonic curves. All take HSE06's electron–phonon coupling with the bands within 26 meV of the edge, uncorrected for the cell's charge, and a point charge's Sommerfeld factor at HSE06's harmonic mean mass. That analysis is by our own code. There is no spin–orbit coupling, dispersion term, vibrational entropy or narrowing of the gap by vibrations.", "lab_check": {"result": "This kind missed most of the marks that were set before it was compared with measurements. Only its levels passed. The figures are HSE06's, mostly for Si, Ge and GaN, and no gate oxide or silicon nitride was checked.", "levels": "Passed in HSE06 and DD-r²SCAN, and missed in the other two. 55 of 57 were found, and missed by 0.13 eV on average (10% of the gap), and by up to 0.67. DD-r²SCAN's missed by 0.13, HISS's by 0.18 and r²SCAN's by 0.28. Differences within a host missed by 0.14 eV, which is 90% of their mean size, though those over 0.2 eV had the right sign in 93% of pairs. The only three in oxides (Ga₂O₃ and ZnO) were all about 0.4 eV too shallow (34 to 71% of their depth). HSE06's gaps of GaN and AlN are 8% too narrow, and the other hybrids' 5 to 16% too wide. Oxides' gaps may be further off.", "relaxation_energies": "Missed. 20 were too large by 0.17 eV on average (53% of the measured mean), as an offset and not a factor, and the other hybrids' were larger still. In GaN about 0.07 eV of that comes from how the measured ones are defined. Changes within a host were good to 28%, and those over 0.1 eV had the right sign in 96% of pairs. Ten phonon energies were 37% too low, largely as they leave out the ions beyond the cell.", "light": "Missed. All 16 energies were too low, by 0.45 eV on average (17%; DD-r²SCAN's missed by 12% and HISS's by 11%) and by up to 1.3 in ZnO, though changes over 0.2 eV within a host all had the right sign. Ten widths in GaN were within 11% on average, but their order was unreliable.", "cross_sections": "Missed badly. 30 of 44 got a value. The 16 that release under three times their relaxation energy were off by a median factor of 10, and by up to 10⁵. The other 14 were off by a median factor of about 6,000, and by up to 10¹⁰ or more, nearly all too low, as were all 7 at attractive centres.", "barriers": "Missed. The cross-sections' own had a value for only 11, which missed by 0.02 eV on average, or as much as their size. Of the 16 classical barriers on the curves, 8 were under 0.1 eV, and the rest were 0.12 to 2.3 eV. So a high barrier or a small cross-section here doesn't show that the real capture is slow."}, "known_error": "A random sample, of 69 levels of 25 defects, was repeated in HSE06 in a cell about twice as large, at one k-point. In gaps over 2 eV the levels moved by 0.3% of the gap on average, the relaxation energies by 1.5% of their mean and the barriers by 5% of theirs. In narrower gaps those were 1.3%, 7% and 27%, the last mostly in a few cases. Cross-sections typically moved under twofold, but at worst by over 10⁵ (in Ge). By the later, fuller set of those repeats, about one in nine distances between the minima, and one in seven Huang–Rhys factors, moved by 10% or more. Searching 26 crossings in all coordinates changed their barriers by about 20% of their mean, and lowered 5 by over 0.1 eV. In a small cell, VASP's HSE06 repeated 172 sums of the two relaxation energies to 0.3% of their mean in the wider gaps, and to 0.5% in the narrower. In one more it ended in another electronic state, and was 55% higher. A barrier that rests on an extended curve is rough. Searching 61 defects again, with three times the random moves, found a lower state at 7 of their 183 stable charges (4%).", "definitions": "Q is the mass-weighted distance along the straight line from the higher charge's minimum (x = 0) to the lower's (x = 1). A charge's relaxation energy is its energy at the other's structure above its own minimum. Its phonon energy is from the cell's curvature along Q about that minimum, and its Huang–Rhys factor counts the phonons in its relaxation. A barrier on the curves is the least classical energy at which the two states meet, with the carrier at its band's edge. Tunnelling or a crossing off the line can make a real activation energy far lower, and a repulsive centre's field adds to it. Marcus's is (released − λ)²/4λ, for the mean relaxation energy λ, where the two are within twofold. A capture is inverted if it releases more than the final charge's relaxation energy. Light's energies are vertical ones, between the level and that band's edge. They're given where they lie in the gap and both charges keep the carrier on the defect, and don't show that it glows. A width is at half height, for a Gaussian. It takes one vibration along the line for all those in the cell, and so is narrower than they would give wherever soft and stiff ones both take part. A cross-section is for direct capture by many phonons alone, into one final structure, and is the coefficient over √(3kT/m), with the density-of-states mass. It leaves out capture through excited or hydrogen-like states, other vibrations, Auger capture and light, so a real one can be far larger. The carrier is taken to be in its band, though many oxides trap holes by themselves. A host's atom between the sites, with an empty site beside it, has sometimes just swung aside by about 1 Å, with its bonds whole. A small v is a vacancy.", "notes_with_values_in_HSE06_unless_they_name_another_method": ["Some of these results are doubtful; see the notes after them."], "band_gap_eV": {"HSE06": 7.82, "DD-r²SCAN": 10.58, "HISS": 8.97, "r²SCAN": 6.61}, "level_above_valence_band_eV": {"HSE06": 4.63, "DD-r²SCAN": 6.41, "HISS": 5.34, "r²SCAN": 3.86}, "distance_between_the_minima_u½Å": {"HSE06": 4.55, "DD-r²SCAN": 5.04, "HISS": 4.82, "r²SCAN": 4.34}, "longest_move_of_an_atom_Å": {"HSE06": 0.69, "DD-r²SCAN": 0.76, "HISS": 0.72, "r²SCAN": 0.63}, "part_of_each_relaxation_energy_from_ions_beyond_the_cell_eV": 0.33, "states": [{"charge": 0, "net_spin_μB": 1, "structure_in_HSE06": "One F lies between the sites, with 1 Hf at 2.00 Å, 1 Si at 2.17 Å and 5 O at 2.66 to 2.74 Å. One Hf lies 0.35 Å from a 4-fold site of Si, with 3 O at 1.91 to 1.92 Å and 1 F at 2.00 Å. A 2-fold site of O is empty, 1.07 Å from the F and 1.32 Å from the Hf. Those two atoms are 2.00 Å apart.", "relaxation_energy_eV": {"HSE06": 1.82, "DD-r²SCAN": 1.97, "HISS": 1.94, "r²SCAN": 1.72}, "phonon_energy_meV": {"HSE06": 26, "DD-r²SCAN": 25, "HISS": 26, "r²SCAN": 26}, "Huang_Rhys_factor": {"HSE06": 59.0, "DD-r²SCAN": 68.0, "HISS": 65.0, "r²SCAN": 55.0}}, {"charge": -1, "net_spin_μB": 0, "structure_in_HSE06": "One F lies between the sites, with 1 Hf at 1.98 Å, 3 Si at 2.38 to 3.06 Å and 6 O at 2.47 to 2.97 Å. One Hf lies 0.37 Å from a 4-fold site of Si, with 3 O at 1.93 to 1.97 Å and 1 F at 1.98 Å. A 2-fold site of O is empty, 1.42 Å from the F and 1.26 Å from the Hf. Those two atoms are 1.98 Å apart.", "relaxation_energy_eV": {"HSE06": 2.06, "DD-r²SCAN": 2.19, "HISS": 2.16, "r²SCAN": 1.94}, "phonon_energy_meV": {"HSE06": 27, "DD-r²SCAN": 26, "HISS": 27, "r²SCAN": 28}, "Huang_Rhys_factor": {"HSE06": 66.0, "DD-r²SCAN": 73.0, "HISS": 70.0, "r²SCAN": 60.0}}], "electron_capture": {"reaction": "F_O–Hf_Si(0) + e⁻ → F_O–Hf_Si(-1)", "centre": "neutral", "energy_released_eV": {"HSE06": 3.2, "DD-r²SCAN": 4.17, "HISS": 3.64, "r²SCAN": 2.74}, "Marcus's_barrier_eV": {"HSE06": 0.2, "DD-r²SCAN": 0.52, "HISS": 0.31, "r²SCAN": 0.12}, "emitted_light_eV": {"HSE06": 1.14, "DD-r²SCAN": 1.98, "HISS": 1.48, "r²SCAN": 0.81}, "its_width_at_0_K_eV": {"HSE06": 0.67, "DD-r²SCAN": 0.67, "HISS": 0.68}, "absorbed_light_that_frees_the_carrier_eV": {"HSE06": 5.01, "DD-r²SCAN": 6.14, "HISS": 5.57, "r²SCAN": 4.46}, "direct_multiphonon_cross_section_at_300_K_cm²": {"HSE06": 6.1e-16, "DD-r²SCAN": 1.6e-19, "HISS": 4.1e-17, "r²SCAN": 4.7e-15}, "its_range_among_the_hybrids_in_decades": 3.6, "in_HSE06": {"coupling_eV_per_u½Å": 0.048, "coupling_taken_at": "F_O–Hf_Si(-1)", "Sommerfeld_factor_at_300_K": 1.0, "coefficient_at_300_K_cm³_per_s": 1e-08, "cross_section_cm²": {"150 K": 3.1e-16, "450 K": 1.1e-15}, "its_activation_energy_near_300_K_eV": 0.04}}, "hole_capture": {"reaction": "F_O–Hf_Si(-1) + h⁺ → F_O–Hf_Si(0)", "centre": "attractive", "energy_released_eV": {"HSE06": 4.63, "DD-r²SCAN": 6.41, "HISS": 5.34, "r²SCAN": 3.86}, "barrier_on_the_curves_eV": {"DD-r²SCAN": "over 2.5", "HISS": "not found, as too few points count"}, "Marcus's_barrier_eV": {"HSE06": 0.93, "DD-r²SCAN": 2.25, "HISS": 1.32, "r²SCAN": 0.57}, "emitted_light_eV": {"HSE06": 2.81, "DD-r²SCAN": 4.44, "HISS": 3.4, "r²SCAN": 2.14}, "its_width_at_0_K_eV": {"HSE06": 0.62, "DD-r²SCAN": 0.63, "HISS": 0.63, "r²SCAN": 0.62}, "absorbed_light_that_frees_the_carrier_eV": {"HSE06": 6.69, "DD-r²SCAN": 8.6, "HISS": 7.5, "r²SCAN": 5.8}, "doubts_on_the_cross_section": "An attractive centre often captures much faster through its hydrogen-like states.", "direct_multiphonon_cross_section_at_300_K_cm²": {"HSE06": "under 1e-24", "DD-r²SCAN": "under 1e-24", "r²SCAN": 1.1e-20}, "in_HSE06": {"coupling_eV_per_u½Å": 0.0081, "coupling_taken_at": "F_O–Hf_Si(0)", "Sommerfeld_factor_at_300_K": 63.0}}, "agreement_between_methods": {"the_level_lies": {"in the gap's upper half": "HSE06, DD-r²SCAN, HISS and r²SCAN"}, "the_lower_barrier_on_the_curves_is": {"the electron's": "HSE06, DD-r²SCAN and r²SCAN"}, "the_electron's_capture_is": {"inverted": "HSE06, DD-r²SCAN, HISS and r²SCAN"}, "the_hole's_capture_is": {"inverted": "HSE06, DD-r²SCAN, HISS and r²SCAN"}, "range_of_λ_among_the_hybrids_as_percent_of_its_mean": 7}, "atoms_in_HSE06": {"orbital_that_takes_the_carrier": "By Löwdin's projections at x = 0.5 and one k-point, which can make like atoms differ, it has 45% on Si1 (mostly p), 22% on Hf1 (mostly d), 9% on O7 (mostly p) and 6% on F1 (mostly p), and 0% on the half of the atoms that is furthest from the defect.", "bonds_and_near_distances_that_change_most_Å_from_0_to_-1": ["Hf1–Si1 2.94 → 2.73", "O1–Hf1 1.911 → 1.973", "O4–Si1 1.607 → 1.662", "O5–Si1 1.615 → 1.667", "O3–Hf1 1.922 → 1.965", "Si1–O7 1.623 → 1.660", "Si2–O5 1.614 → 1.590"], "columns": "atom | place at x = 0, in Å from the defect's middle | move to x = 1, in Å | moments at x = 0 and 1, in μB | Bader charges likewise", "nearest_atoms": ["F1 | -0.92 -0.33 -0.06 | -0.07 0.13 0.67 | 0.12 0.00 | -0.80 -0.80", "Hf1 | 0.77 0.68 0.29 | 0.01 -0.06 -0.02 | 0.21 0.00 | 2.68 2.64", "O1 | -0.04 2.22 1.07 | 0.07 0.11 -0.19 | 0.02 0.00 | -1.49 -1.54", "O2 | 1.93 0.04 1.67 | 0.01 0.02 0.04 | 0.00 0.00 | -1.50 -1.51", "O3 | 1.98 1.45 -0.99 | 0.09 -0.01 0.03 | 0.02 0.00 | -1.50 -1.54", "O4 | -0.40 -2.85 -0.72 | -0.03 0.10 -0.07 | 0.03 0.00 | -1.67 -1.68", "O5 | -0.87 -1.05 -2.64 | 0.01 0.06 0.00 | 0.03 0.00 | -1.67 -1.69", "O6 | -2.98 0.14 1.63 | -0.18 -0.01 0.13 | 0.00 0.00 | -1.67 -1.67", "O7 | 1.56 -1.96 -2.21 | -0.04 -0.08 -0.14 | 0.10 0.00 | -1.67 -1.68", "Si2 | -2.36 -1.23 -3.22 | 0.03 0.01 0.01 | 0.00 0.00 | 3.35 3.35"]}, "curves_in_HSE06": {"columns": "x | Q in u½Å | the cell's energy in eV above its own minimum, of F_O–Hf_Si(0) | of F_O–Hf_Si(-1). Brackets mark a point that the curve leaves out, as one charge's electrons are changing their state there or before it, and a dash one that wasn't obtained.", "points": ["-1.13 | -5.16 | 2.685 | (6.355)", "-0.86 | -3.93 | 1.433 | (4.980)", "-0.58 | -2.64 | 0.615 | 3.836", "-0.29 | -1.33 | 0.150 | 2.750", "0.00 | 0.00 | 0.000 | 1.727", "0.17 | 0.76 | 0.046 | 1.221", "0.33 | 1.52 | 0.180 | 0.792", "0.50 | 2.28 | 0.396 | 0.450", "0.67 | 3.03 | 0.687 | 0.202", "0.83 | 3.79 | 1.051 | 0.051", "1.00 | 4.55 | 1.485 | 0.000", "1.28 | 5.81 | 2.356 | 0.146", "1.56 | 7.09 | 3.459 | 0.611", "1.84 | 8.35 | 4.773 | 1.412", "2.12 | 9.65 | (6.255) | 2.612"]}, "host_crystal": {"primitive_cell_Å": ["4.9192 0.0000 0.0000", "-2.4596 4.2602 0.0000", "0.0000 0.0000 5.4160"], "supercell_matrix": [[-2, 1, 0], [-2, -3, 0], [2, 1, 2]], "nearest_image_Å": 13, "means_over_directions_in_r²SCAN": {"optical_permittivity": 2.4, "static_permittivity": 4.5, "mean_longitudinal_optical_phonon_meV": 124}, "masses_of_one_band_and_valley_in_HSE06": {"electron": {"density_of_states": 0.49, "harmonic_mean": 0.49}, "hole": {"density_of_states": 4.2, "harmonic_mean": 3.0}}}, "notes_on_the_results": {"notes_with_values_in_HSE06_unless_they_name_another_method": ["In F_O–Hf_Si(0), F has left its site.", "F_O–Hf_Si(0) is never the lowest charge (a negative U), by at least 0.68 eV: +1 and -1 are equal at 5.19 eV from the valence band's edge.", "This F_O–Hf_Si(-1) lies 0.12 eV above the lowest that was found at that charge, and so is metastable. The level between the two charges' lowest states is at 4.50 eV from the valence band's edge.", "In F_O–Hf_Si(-1), F has left its site.", "In HSE06, DD-r²SCAN, HISS and r²SCAN an atom moves by over 0.6 Å, so one straight vibration describes the change only roughly.", "A level that involves a strongly relaxed state can depend on the cell. "]}, "run_times": ["HSE06 relaxation and search for lower electronic states in our DFT code, 4 runs (144 atoms): 18 to 38 s each on one H100.", "HSE06 in our DFT code: both charges' relaxations, the points of both curves, and the searches for lower electronic states (144 atoms): 147 s on one H100.", "HSE06 relaxation of the perfect supercell, and band edges in the primitive cell, in our DFT code (144 atoms): 15 s on one H200.", "HSE06 electron–phonon couplings with the band edges in our DFT code (144 atoms): 113 s on one H100.", "DD-r²SCAN in our DFT code: both charges' relaxations, the points of both curves, and the searches for lower electronic states (144 atoms): 250 s on one H100.", "DD-r²SCAN relaxation of the perfect supercell, and band edges in the primitive cell, in our DFT code (144 atoms): 16 s on one H200.", "HISS in our DFT code: both charges' relaxations, the points of both curves, and the searches for lower electronic states (144 atoms): 226 s on one H100.", "HISS relaxation of the perfect supercell, and band edges in the primitive cell, in our DFT code (144 atoms): 24 s on one H200.", "r²SCAN in our DFT code: both charges' relaxations, the points of both curves, and the searches for lower electronic states (144 atoms): 719 s on 32 vCPUs (Intel Xeon 6975P-C).", "r²SCAN relaxation of the perfect supercell, and band edges in the primitive cell, in our DFT code (144 atoms): 10 s on 32 vCPUs (AMD EPYC)."]}